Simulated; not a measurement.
{"material": "amorphous SiO₂/largely crystalline HfO₂ with an oxide layer of 75% Ta and 25% Al", "family": "dipole layers between amorphous silica and largely crystalline hafnia", "design": {"dopant": "Al", "codopant": "Ta", "share": 75}, "added_cations_1e14_per_cm2": {"Al": 1.81, "Ta": 5.44}, "method": "Learned potentials made this structure. NEP89 quenched the two films, and PET-MAD relaxed them, and then, with every mass set to 25 u, melted the middle of the stack at 5000 K, held it at 3200 K for 4.5 ps, cooled it to 1400 K in 9 ps and then to 100 K, and relaxed it. r²SCAN at 500 eV (PAW, Γ point, dipole correction) then relaxed it for up to 12 steps, towards 0.12 eV/Å. Atoms tagged 0 stayed where the potentials put them, and those tagged 2 moved as one body. The undoped stacks' and crystalline oxides' values were calculated beforehand in the DFT code, with the same PAW files. A threshold shift is the vacuum step of a blank, which is the same stack with a layer of HfO₂, less this stack's.", "check_against_measurements": "This method missed its check: for six elements, differences between mean shifts were 0.32 V off, where 0.25 was allowed and predicting no change gives 0.44. That supports a large change's direction, and not its size. The other quantities are unchecked. Measured with Al alone, in other stacks: +40 mV for each 10¹⁴/cm² (Suarez-Segovia et al., IEEE Electron Device Letters), and +0.12 V for 0.56 nm of its oxide (Zheng et al., IEEE Transactions on Electron Devices, 2022).", "limits": "There is no silicon channel, gate metal or fixed charge, and the layer was put at the interface by hand. The potentials have no explicit long-range electrostatics. PET-MAD's energies favour large dipoles more than r²SCAN's do, so it probably exaggerates differences between layers. The slab's free faces can set its gap. The melt's height is fixed by an assumed volume for each oxide, which the added thickness mostly repeats.", "note": "This is one small glass. Its step scatters from glass to glass by 0.6 to 1.2 V, depending on the layer, so only the mean of many is a prediction. A state's shares are as the DFT code divides it among the atoms, and another division would give other shares.", "zero_of_the_shifts": "The blank only adds HfO₂ to HfO₂, which should shift nothing, yet its vacuum step lies 0.26 ± 0.05 V from that of the stack with no layer, for an unknown cause. So the zero of these shifts is unsure by about that much, and those from the blank were mostly more negative than the measured ones.", "threshold_shift_of_all_cells_V": {"mean": 0.017, "standard_error": 0.079, "cells": 126, "mean_from_the_stack_with_no_layer": 0.278}, "r2SCAN": {"vacuum_step_hafnia_less_silica_eV": -1.078, "slab_gap_eV": 3.628, "highest_filled_state_shares": {"O": 0.95, "Si": 0.0, "Hf": 0.03, "Ta": 0.01, "Al": 0.0}, "lowest_empty_state_shares": {"O": 0.38, "Si": 0.0, "Hf": 0.16, "Ta": 0.45, "Al": 0.0}, "threshold_shift_V": -0.599, "largest_force_left_eV_per_angstrom": 0.083, "dopants": {"Al": {"effective_coordination_number": 4.23, "oxygen_bond_angstrom": 1.815, "share_of_its_oxygens_on_Si": 0.11, "share_of_its_oxygens_on_Hf": 0.67}, "Ta": {"effective_coordination_number": 4.84, "oxygen_bond_angstrom": 1.931, "share_of_its_oxygens_on_Si": 0.23, "share_of_its_oxygens_on_Hf": 0.58}}, "Si_O_Si_bridges": 44, "oxygens_on_one_Si": 8, "O_O_bonds": 0}, "structure_from_the_learned_potentials": {"cell_angstrom": [10.5, 10.5, 30.0], "elements": "O O O O Si O O Si Si Si O O Si O O O O Si Si O O O O O Si Si O Si O O O O O Si Si Si O Si Si Si Si O O O O O O Si O O O O O O O O O O Si Si Si O O Si O O Si O O O Si O O O Hf O O Hf O O O Hf O O Hf O Hf Hf O O O O Hf Hf Hf O O O Hf Hf O O O O O O O Hf Hf Hf Hf O O Hf Hf O O O O Hf O O Hf Hf O Hf O Hf O O O Hf O O O O O O Hf O O O O O O Ta O Ta O O O O O Ta O Ta Al Ta O O Al O O O Ta O O O O O", "tags": "01001011111001110110111010011010100000000111001001101010000100000110111021211212122221222112111221122222221111111222111112112112121212122222121111111111111111111111111111", "positions_angstrom": [[6.782, 2.084, 7.732], [10.042, 8.009, 10.558], [2.41, 1.189, 8.529], [6.141, 0.869, 5.492], [0.664, 7.191, 11.45], [6.708, 7.78, 6.761], [7.147, 7.313, 13.072], [0.104, 0.868, 11.692], [9.955, 5.013, 9.987], [6.354, 8.253, 11.986], [7.763, 2.795, 12.537], [4.824, 8.987, 5.613], [7.979, 6.825, 7.179], [5.356, 1.581, 12.691], [4.48, 6.298, 10.05], [0.639, 5.662, 10.905], [10.348, 5.186, 8.414], [2.588, 0.377, 9.954], [8.591, 7.433, 10.071], [9.706, 1.882, 8.134], [1.537, 1.036, 10.981], [6.249, 9.853, 12.118], [8.599, 5.843, 10.387], [5.014, 4.557, 7.929], [5.428, 0.578, 11.429], [10.426, 5.354, 6.799], [1.465, 5.712, 6.347], [9.251, 3.301, 12.189], [2.216, 9.379, 9.48], [2.702, 5.34, 8.624], [9.612, 3.561, 10.604], [10.083, 3.88, 6.242], [9.394, 4.733, 12.994], [9.359, 0.531, 8.969], [7.016, 2.098, 6.119], [4.957, 0.007, 6.22], [5.346, 5.989, 5.67], [6.513, 0.741, 8.589], [1.21, 9.049, 8.252], [5.143, 7.518, 6.28], [9.977, 2.309, 6.588], [7.238, 8.067, 10.644], [0.04, 10.018, 12.536], [6.392, 3.574, 17.542], [9.336, 6.486, 6.303], [7.905, 10.429, 8.608], [3.966, 0.263, 10.793], [2.366, 6.455, 7.497], [0.948, 1.643, 6.253], [4.793, 7.846, 12.001], [6.199, 1.151, 10.117], [7.331, 5.355, 7.368], [6.21, 8.01, 18.777], [8.602, 1.874, 5.779], [3.938, 3.782, 10.437], [1.222, 7.476, 8.043], [6.362, 3.542, 5.719], [3.753, 7.246, 7.143], [2.174, 0.802, 6.933], [3.667, 6.908, 11.352], [5.979, 4.816, 6.649], [10.334, 9.829, 8.528], [5.356, 10.391, 7.818], [4.13, 4.898, 9.245], [1.809, 9.721, 6.905], [2.215, 7.661, 11.307], [3.847, 4.142, 12.055], [3.577, 0.885, 6.113], [9.453, 0.794, 10.548], [3.277, 5.642, 12.275], [10.433, 8.92, 13.707], [8.545, 7.534, 8.498], [7.748, 5.61, 22.681], [2.499, 2.473, 16.373], [2.496, 6.729, 22.978], [2.833, 9.331, 20.455], [8.78, 6.59, 15.484], [9.498, 1.477, 22.979], [10.123, 9.368, 16.873], [7.746, 8.136, 22.489], [6.39, 9.662, 20.687], [4.246, 4.145, 24.078], [4.238, 2.889, 22.495], [5.996, 8.102, 24.441], [2.496, 1.48, 22.979], [1.728, 0.051, 17.34], [5.998, 6.728, 22.973], [4.245, 9.394, 24.076], [2.499, 5.295, 24.508], [7.447, 2.293, 15.276], [9.907, 4.523, 20.187], [0.743, 8.135, 22.492], [7.818, 8.061, 20.09], [4.698, 8.575, 20.353], [4.116, 2.92, 20.4], [5.999, 5.294, 24.501], [0.744, 2.886, 22.497], [0.923, 7.037, 18.767], [2.632, 0.359, 19.075], [5.997, 1.478, 22.978], [9.497, 2.85, 24.449], [2.494, 8.102, 24.447], [5.996, 0.042, 24.504], [2.497, 0.044, 24.505], [4.246, 0.363, 22.686], [7.746, 2.886, 22.494], [5.891, 1.862, 20.764], [8.394, 8.385, 16.289], [7.622, 0.868, 20.287], [0.59, 3.05, 20.422], [2.462, 5.709, 19.175], [7.024, 4.728, 14.429], [9.029, 9.017, 14.48], [0.746, 9.391, 24.076], [7.747, 9.39, 24.075], [9.497, 0.04, 24.506], [8.063, 1.501, 18.379], [9.925, 1.985, 16.725], [4.452, 4.572, 19.035], [10.08, 0.397, 18.162], [9.592, 7.26, 20.737], [7.747, 0.361, 22.687], [9.68, 5.736, 18.634], [4.466, 3.306, 17.074], [9.496, 8.099, 24.444], [0.95, 8.252, 20.415], [0.915, 2.02, 18.704], [7.748, 4.144, 24.074], [5.863, 6.848, 20.816], [9.495, 5.293, 24.503], [2.856, 3.311, 13.052], [0.747, 4.142, 24.081], [2.593, 1.608, 20.823], [5.995, 2.853, 24.446], [1.1, 4.58, 18.074], [0.747, 0.359, 22.686], [0.748, 5.608, 22.688], [2.495, 2.853, 24.451], [9.498, 6.727, 22.974], [4.238, 8.138, 22.492], [9.461, 1.614, 20.833], [4.246, 5.612, 22.687], [3.991, 7.111, 18.826], [0.817, 3.996, 15.354], [9.012, 4.426, 17.235], [8.212, 5.94, 13.866], [3.174, 8.41, 16.403], [2.549, 3.723, 14.93], [6.404, 8.939, 16.27], [10.305, 2.153, 12.64], [3.941, 2.0, 18.596], [2.387, 4.127, 20.461], [3.476, 4.856, 16.108], [5.869, 5.979, 18.804], [5.33, 4.185, 12.671], [6.249, 2.891, 13.751], [0.842, 3.081, 17.065], [4.857, 8.319, 17.199], [4.367, 9.732, 18.478], [0.698, 10.073, 19.626], [1.537, 9.207, 16.284], [5.633, 6.41, 17.005], [1.219, 9.066, 14.632], [2.36, 6.794, 20.882], [8.092, 2.838, 16.933], [4.835, 2.818, 15.166], [8.717, 7.5, 18.118], [7.604, 5.673, 19.319], [8.633, 9.793, 19.446], [0.046, 7.414, 12.964]]}, "structure_after_r2SCAN": {"cell_angstrom": [10.5, 10.5, 30.0], "elements": "O O O O Si O O Si Si Si O O Si O O O O Si Si O O O O O Si Si O Si O O O O O Si Si Si O Si Si Si Si O O O O O O Si O O O O O O O O O O Si Si Si O O Si O O Si O O O Si O O O Hf O O Hf O O O Hf O O Hf O Hf Hf O O O O Hf Hf Hf O O O Hf Hf O O O O O O O Hf Hf Hf Hf O O Hf Hf O O O O Hf O O Hf Hf O Hf O Hf O O O Hf O O O O O O Hf O O O O O O Ta O Ta O O O O O Ta O Ta Al Ta O O Al O O O Ta O O O O O", "tags": "01001011111001110110111010011010100000000111001001101010000100000110111021211212122221222112111221122222221111111222111112112112121212122222121111111111111111111111111111", "positions_angstrom": [[6.782, 2.084, 7.732], [10.131, 7.984, 10.512], [2.41, 1.189, 8.529], [6.141, 0.869, 5.492], [0.76, 7.168, 11.398], [6.708, 7.78, 6.761], [7.376, 7.381, 13.049], [0.175, 0.772, 11.683], [10.057, 4.994, 9.985], [6.469, 8.237, 11.997], [7.92, 2.795, 12.341], [4.824, 8.987, 5.613], [7.979, 6.825, 7.179], [5.495, 1.603, 12.676], [4.498, 6.289, 10.053], [0.778, 5.659, 10.828], [10.348, 5.186, 8.414], [2.636, 0.359, 9.941], [8.658, 7.414, 10.066], [9.706, 1.882, 8.134], [1.588, 1.009, 10.966], [6.287, 9.834, 12.093], [8.709, 5.829, 10.447], [5.014, 4.557, 7.929], [5.478, 0.576, 11.431], [10.426, 5.354, 6.799], [1.465, 5.712, 6.347], [9.449, 3.238, 12.126], [2.24, 9.362, 9.471], [2.702, 5.34, 8.624], [9.813, 3.513, 10.551], [10.083, 3.88, 6.242], [9.674, 4.639, 12.93], [9.359, 0.531, 8.969], [7.016, 2.098, 6.119], [4.957, 0.007, 6.22], [5.346, 5.989, 5.67], [6.513, 0.741, 8.589], [1.21, 9.049, 8.252], [5.143, 7.518, 6.28], [9.977, 2.309, 6.588], [7.302, 8.051, 10.622], [0.187, 9.91, 12.513], [6.85, 3.191, 17.48], [9.336, 6.486, 6.303], [7.905, 10.429, 8.608], [4.009, 0.254, 10.796], [2.366, 6.455, 7.497], [0.948, 1.643, 6.253], [4.927, 7.753, 12.064], [6.217, 1.162, 10.111], [7.331, 5.355, 7.368], [6.702, 7.663, 18.602], [8.602, 1.874, 5.779], [3.936, 3.774, 10.424], [1.222, 7.476, 8.043], [6.362, 3.542, 5.719], [3.753, 7.246, 7.143], [2.174, 0.802, 6.933], [3.756, 6.885, 11.4], [5.979, 4.816, 6.649], [10.334, 9.829, 8.528], [5.356, 10.391, 7.818], [4.13, 4.898, 9.245], [1.809, 9.721, 6.905], [2.309, 7.661, 11.358], [3.962, 4.123, 12.047], [3.577, 0.885, 6.113], [9.496, 0.732, 10.561], [3.365, 5.612, 12.313], [10.634, 8.811, 13.688], [8.545, 7.534, 8.498], [8.266, 5.25, 22.488], [2.924, 2.208, 16.195], [3.014, 6.37, 22.785], [3.314, 8.972, 20.293], [9.118, 6.381, 15.365], [10.016, 1.118, 22.786], [10.59, 8.972, 16.79], [8.264, 7.777, 22.296], [6.859, 9.326, 20.515], [4.764, 3.786, 23.885], [4.756, 2.529, 22.302], [6.514, 7.742, 24.248], [3.014, 1.121, 22.786], [2.205, -0.286, 17.141], [6.516, 6.368, 22.78], [4.763, 9.035, 23.883], [3.017, 4.936, 24.315], [7.746, 2.262, 15.059], [10.298, 4.175, 20.202], [1.261, 7.776, 22.299], [8.297, 7.728, 19.949], [5.176, 8.224, 20.183], [4.608, 2.552, 20.259], [6.517, 4.934, 24.308], [1.262, 2.527, 22.304], [1.409, 6.606, 18.574], [3.083, -0.007, 18.903], [6.515, 1.119, 22.785], [10.015, 2.491, 24.256], [3.012, 7.743, 24.254], [6.514, -0.317, 24.311], [3.015, -0.315, 24.312], [4.764, 0.004, 22.493], [8.264, 2.526, 22.301], [6.391, 1.521, 20.582], [8.752, 8.085, 16.302], [8.107, 0.543, 20.1], [1.071, 2.754, 20.212], [2.954, 5.294, 18.886], [7.291, 4.766, 14.151], [9.287, 8.918, 14.535], [1.264, 9.032, 23.883], [8.265, 9.031, 23.882], [10.015, -0.319, 24.313], [8.496, 1.125, 18.171], [10.346, 1.634, 16.557], [5.015, 4.213, 18.99], [10.539, 0.028, 18.034], [10.094, 6.892, 20.551], [8.265, 0.002, 22.494], [10.122, 5.351, 18.612], [4.922, 3.051, 17.083], [10.014, 7.74, 24.251], [1.482, 7.837, 20.224], [1.401, 1.595, 18.544], [8.266, 3.785, 23.881], [6.351, 6.516, 20.644], [10.014, 4.934, 24.31], [3.076, 3.285, 13.125], [1.265, 3.783, 23.888], [3.093, 1.239, 20.649], [6.514, 2.494, 24.253], [1.369, 4.066, 18.145], [1.265, -0.0, 22.493], [1.267, 5.249, 22.494], [3.013, 2.493, 24.258], [10.017, 6.368, 22.781], [4.756, 7.779, 22.299], [9.969, 1.258, 20.615], [4.764, 5.252, 22.494], [4.48, 6.76, 18.649], [1.205, 3.823, 15.429], [9.378, 4.1, 17.139], [8.539, 5.972, 13.68], [3.558, 8.013, 16.21], [2.951, 3.682, 15.028], [6.762, 8.608, 16.142], [10.406, 2.046, 12.644], [4.396, 1.646, 18.432], [2.889, 3.768, 20.249], [3.66, 4.644, 16.647], [6.376, 5.64, 18.667], [5.494, 4.201, 12.513], [6.493, 2.963, 13.611], [1.26, 2.675, 16.968], [5.24, 7.928, 17.036], [4.805, 9.358, 18.289], [1.184, 9.65, 19.434], [1.936, 8.855, 16.125], [6.12, 6.025, 16.854], [1.517, 8.804, 14.474], [2.903, 6.405, 20.657], [8.529, 2.521, 16.75], [5.102, 3.035, 15.072], [9.185, 7.124, 18.031], [8.082, 5.305, 19.24], [9.104, 9.448, 19.276], [0.066, 7.304, 12.901]]}, "run_times": ["melt and quench of 2 cells with the learned potential PET-MAD, 64 runs (170 atoms): 2,696 to 5,265 s each on 4 vCPUs (AMD EPYC, Intel Xeon).", "r²SCAN relaxation, 128 runs (170 atoms): 122 to 1,030 s each on 16 vCPUs (AMD EPYC, Intel Xeon).", "HSE06 single point, 4 runs (170 atoms): 577 to 1,175 s each on 16 vCPUs (Intel Xeon)."]}